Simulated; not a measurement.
{"formula": "CoP2", "space_group": "P2_1/c", "property": "relaxed structure and ground state", "method": {"name": "rev-vdW-DF2", "program": "VASP 6.6.1", "in_general": "The crystal is relaxed with density functional theory in VASP, a plane-wave PAW code, using rev-vdW-DF2, a nonlocal van der Waals functional, with spin. DFT starts from a learned potential's guess (PET-MAD or PET-OMat) where that lies near the starting structure, and from the starting structure too where the guess goes far. A few collinear magnetic orders are tried wherever a moment survives, and the relaxation keeps the starting symmetry unless such an order lowers it. All this is at 0 K, for perfectly ordered crystals, without zero-point energy, spin–orbit coupling or a Hubbard U. VASP gives the energies, forces and stresses, and our own optimiser moves the atoms and the cell, with the stress corrected for the finite cutoff."}, "structure": {"cell": {"a": 5.533, "b": 5.535, "c": 5.604, "beta": 114.47}, "sites": [["Co", "4e", 0.228, 0.0013, 0.2119], ["P", "4e", 0.1608, 0.129, 0.8184], ["P", "4e", 0.3426, 0.6275, 0.132]], "relaxed_in": "rev-vdW-DF2", "starting_structure": "a measured one from the Crystallography Open Database", "before_relaxation": {"space_group": "P2_1/c", "cell": {"a": 5.551, "b": 5.549, "c": 5.614, "beta": 114.71}, "sites": [["Co", "4e", 0.2292, 0.0012, 0.2141], ["P", "4e", 0.1617, 0.1279, 0.818], ["P", "4e", 0.341, 0.6267, 0.1352]]}}, "values": {"volume_Å3_per_atom": 13.02, "density_g_per_cm3": 5.14, "formation_energy_eV_per_atom": -0.598, "band_gap_eV": 0.47, "least_direct_gap_eV": 0.47, "magnetic_order": "none"}, "measured": ["Measured at an unlisted temperature: a = 5.551 Å, b = 5.549 Å, c = 5.614 Å and β = 114.71° (Jeitschko et al., Journal of Solid State Chemistry 52, 320, 1984; COD 1536136). The relaxed volume is 0.6% smaller. In the measured cell, the relaxed fractional coordinates put every atom within 0.03 Å of its measured place."], "notes_on_the_results": {"notes": ["Relaxed CoP₂: space group P2_1/c, 12 atoms in the primitive cell, 13.02 Å³ per atom, 5.14 g/cm³", "Neighbours: Co has 6 P at 2.20 to 2.28 Å and 1 Co at 2.65 Å [CoP₆ octahedron, angles 80 to 106°]. P1 has 3 Co (1 at 2.20 and 2 at 2.21 Å) and 1 P at 2.23 Å. P2 has 1 P at 2.23 Å and 3 Co (1 at 2.26, 1 at 2.27 and 1 at 2.28 Å).", "Formation energy: −0.598 eV per atom, from ferromagnetic hcp Co (space group P6_3/mmc) and black P (space group Cmce; measured enthalpies start from red P or else from white P, which lies higher).", "Magnetism: no moments survive from a start with parallel spins.", "Band gap (rev-vdW-DF2): 0.47 eV, direct, at the zone-boundary point k = (0.5, 0, 0). The conduction bands are as low at a point near k = (0.18, 0.42, 0.23), to within 0.01 eV. Here k is in the reciprocal axes of the conventional cell."]}, "run_times": {"this_calculation": ["The learned potential PET-OMat, first guess at the structure, which DFT may not use (12 atoms): 7 s on 4 vCPUs (Intel Xeon).", "VASP, rev-vdW-DF2 single point, 2 runs (12 atoms): 53 s (36 k-points, spin-polarised, light settings) and 76 s (128 k-points) on 16 vCPUs.", "The learned potential PET-OMat, finite-difference Hessian to precondition DFT's relaxation (12 atoms): 9 s on 4 vCPUs (Intel Xeon).", "VASP, rev-vdW-DF2 relaxation (12 atoms, 72 k-points, 4 steps): 3.1 min on 16 vCPUs (AMD EPYC).", "VASP, rev-vdW-DF2 single point with band energies (12 atoms, 128 k-points, bands at 337 k-points): 6.9 min on 16 vCPUs (AMD EPYC).", "Together these used 3.3 vCPU-hours."]}}